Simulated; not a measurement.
{"formula": "La2Au4Ga3Sn", "space_group": "P-4m2", "property": "orbital make-up of the electronic states", "method": {"name": "r²SCAN, with Löwdin's projections of the states", "program": "our DFT code", "known_error": "In our tests on 61 crystals, our DFT code and VASP agreed within 0.05 eV on a centre and 1 point on a share nine times in ten, but another choice of orbitals often changes a share by 10 to 60% of itself, and typically moves a centre by 0.1 eV, or by 0.3 for an early metal's d and 0.7 for a metal's p."}, "notes": ["Our DFT code projects the states on free atoms' orbitals, made orthogonal by Löwdin's method, and our own script averages over energy, so counts and shares are approximate.", "A shell's centre is the mean energy of the middle 80% of its filled states, over all its element's atoms, and its marks are the means around their 10% and 90% points. Its count includes its share of the bonds, so a formally empty shell has one too.", "Energies are from the Fermi level, and states are counted down to −12 eV, or −17 for La 5d, Ga 4s, Ga 4p, Sn 5s and Sn 5p. A shell may have gaps between its marks, so its centre is a mean and needn't be a level. Weight in a distant band can pull a mark far out, and the centre too.", "Densities of states are of both spins, and are converged to about 5%, except beside narrow peaks and in dips. Those at the Fermi level are averaged over about 0.1 eV, so beside a steep edge they take in its tail.", "The rest of the states lies in shells that aren't named, such as most elements' outer s, or in no orbital, as between the atoms. Most metals' empty p shells aren't projected on, so their neighbours' counts and shares take in part of that weight.", "The d shell of La is wide enough to take in part of the neighbours' states, so its weight in the filled states and at the Fermi level can be too high.", "The f shell of La is empty in the free atom, so its count is mixed in from other states, and its weight in the filled states and at the Fermi level depends much on the projection.", "These states are calculated without spin–orbit coupling, which would split Au 5d and Sn 5p."], "structure": {"cell": {"a": 4.483, "c": 10.814}, "sites": [["La", "2g", 0, 0.5, 0.2384], ["Au", "1a", 0, 0, 0], ["Au", "1b", 0.5, 0.5, 0], ["Au", "2g", 0, 0.5, 0.6433], ["Ga", "1c", 0.5, 0.5, 0.5], ["Ga", "2g", 0, 0.5, 0.8753], ["Sn", "1d", 0, 0, 0.5]], "relaxed_in": "r²SCAN", "starting_structure": "a calculated one from the Alexandria database"}, "values": {"filled_shells": {"La 5d": {"electrons_per_atom": 2.1, "centre_eV": -2.43, "lower_mark_eV": -7.0, "upper_mark_eV": -0.2}, "La 4f": {"electrons_per_atom": 0.2, "centre_eV": -1.89, "lower_mark_eV": -5.5, "upper_mark_eV": -0.2}, "Au 5d": {"electrons_per_atom": 9.5, "centre_eV": -5.13, "lower_mark_eV": -6.3, "upper_mark_eV": -3.7}, "Ga 4s": {"electrons_per_atom": 1.3, "centre_eV": -6.48, "lower_mark_eV": -9.0, "upper_mark_eV": -1.7}, "Ga 4p": {"electrons_per_atom": 2.4, "centre_eV": -3.03, "lower_mark_eV": -6.7, "upper_mark_eV": -0.4}, "Sn 5s": {"electrons_per_atom": 1.4, "centre_eV": -7.74, "lower_mark_eV": -10.1, "upper_mark_eV": -2.5}, "Sn 5p": {"electrons_per_atom": 2.8, "centre_eV": -3.48, "lower_mark_eV": -7.2, "upper_mark_eV": -0.7}}, "states_at_the_fermi_level_per_eV_per_atom": 0.46, "mean_states_per_eV_per_atom_in_ranges_from_the_fermi_level": {"−1.5 to 0 eV": 0.49, "−0.3 to 0 eV": 0.52, "0 to 0.3 eV": 0.43, "0 to 1.5 eV": 0.36}, "shares_at_the_fermi_level_percent": {"La 5d": 36, "Ga 4p": 29, "Au 5d": 9, "Sn 5p": 7, "La 4f": 5, "Ga 4s": 4, "Sn 5s": 1, "the rest": 9}, "states_at_the_fermi_level_per_eV_per_atom_of_its_element": {"La 5d": 0.82, "La 4f": 0.11, "Au 5d": 0.11, "Ga 4s": 0.063, "Ga 4p": 0.45, "Sn 5s": 0.057, "Sn 5p": 0.31}}, "ground_state": {"method": "r²SCAN", "program": "our DFT code", "energy_above_hull_meV_per_atom": 11, "magnetic_order": "none"}, "notes_on_the_results": {"notes": ["Within 1.5 eV of the Fermi level the density of states, per eV and atom and averaged over about 0.1 eV, is highest (0.57) at −0.75 eV. It stays above half of that from −2.53 to +1.23 eV, which reaches beyond those 1.5 eV. Within 1.5 eV of the Fermi level it is lowest (0.22) at +1.30 eV."]}, "run_times": {"this_property": ["Our DFT code, r²SCAN single point with density of states (10 atoms, 256 k-points, 1,350-point k-mesh for the density of states): 34 s on 16 vCPUs (AMD EPYC)."]}}